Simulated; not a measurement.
{"formula": "Nb6GaSn", "space_group": "Pm-3", "property": "relaxed structure and formation energy", "method": {"name": "r²SCAN", "program": "dft", "known_error": "On alloys and other crystals with few anions or none in our tests, it missed measured formation enthalpies by 0.05 eV per atom and volumes by 1.5% on average. Its competing phases and elements may have used any of our builds. Put on one zero, their energies agreed within 0.13 meV per atom in nine of ten, but about one magnetic run in fifty ended in another state."}, "notes": ["A learned potential took the relaxation's first steps, and DFT finished it. No distortion of lower symmetry was looked for, except any that an order of spins or orbitals brings, so the crystal may be unstable against one.", "The values with spin–orbit coupling rest on a further run, with no atom moved and the spins started along c. All the others leave it out.", "The hull is built from a list of measured and predicted phases of these elements, in the same method. Most of those were relaxed by a learned potential and then loosely by DFT, which in a few left the potential's cell as it was.", "In our tests the cohesive energies of 22 transition metals missed by 0.4 eV per atom on average, and a compound carries its elements' errors in proportion.", "The states at the Fermi level are averaged over about 0.1 eV.", "The formation energy is relative to bcc Nb, α-Ga and grey Sn.", "Our list of phases has no other structure of this formula, so none was compared.", "The relaxed crystal is itself among the listed phases, one from the Materials Project.", "r²SCAN puts grey tin, the reference for Sn, about 0.1 eV per atom too far below white tin, the metal (against the real difference in Mehl et al., arXiv:2010.07168). So a metal's formation energy can be about 0.1 eV too high for each Sn atom, as our fit to measured intermetallics also finds, with a wide scatter. That changes its energy above the hull only where elemental Sn is a competing phase."], "caution": "Some of these results are doubtful; see the notes after them.", "values": {"formation_energy_eV_per_atom": -0.215, "energy_above_hull_meV_per_atom": 38, "cohesive_energy_eV_per_atom": 5.8, "band_gap_eV": 0.0, "states_at_fermi_level_per_eV_per_atom": 1.16, "unenhanced_sommerfeld_coefficient_mJ_per_K2_per_mol_of_atoms": 2.73, "density_g_per_cm3": 8.63, "volume_Å3_per_atom": 17.95, "magnetic_order": "ferromagnetic", "kind_of_order_is_decided_in_this_method": false, "net_moment_μB_per_formula_unit": 1.69, "formation_energy_with_spin_orbit_eV_per_atom": -0.216, "band_gap_with_spin_orbit_eV": 0.0, "states_at_fermi_level_with_spin_orbit_per_eV_per_atom": 1.19, "dimensions_of_bonding": 3, "is_polar": false, "nearest_neighbours_Å": {"Nb–Nb": 2.55, "Nb–Ga": 2.91, "Nb–Sn": 2.94}, "neighbours": {"Nb": "10 Nb (1 at 2.55, 1 at 2.69 and 8 at 3.21 Å), 2 Ga at 2.91 Å and 2 Sn at 2.94 Å", "Ga": "12 Nb at 2.91 Å [distorted icosahedron]", "Sn": "12 Nb at 2.94 Å [icosahedron]"}, "lowest_mixture_of_other_formulas": [{"formula": "Nb3Sn", "space_group": "Pm-3n", "share_of_atoms": 0.5, "formation_energy_eV_per_atom": -0.226, "structure_is_from": "the Materials Project"}, {"formula": "Nb3Ga2", "space_group": "P4/mbm", "share_of_atoms": 0.312, "formation_energy_eV_per_atom": -0.449, "structure_is_from": "the Materials Project"}, {"formula": "Nb", "share_of_atoms": 0.188}], "energy_above_that_mixture_meV_per_atom": 38}, "structure": {"cell": {"a": 5.236}, "sites": [["Nb", "6f", 0.243, 0, 0.5], ["Ga", "1a", 0, 0, 0], ["Sn", "1b", 0.5, 0.5, 0.5]], "relaxed_in": "r²SCAN", "before_relaxation": {"source": "a calculated one from the Materials Project", "space_group": "Pm-3", "cell": {"a": 5.267}, "sites": [["Nb", "6f", 0.2499, 0, 0.5], ["Ga", "1a", 0, 0, 0], ["Sn", "1b", 0.5, 0.5, 0.5]]}}, "notes_on_the_results": {"notes": ["The magnetic order is undecided, since the lowest states are too close to rank with confidence. DFT often gives a metal weak moments that the real one lacks, so this one's may not be real."]}, "run_times": {"relaxation_and_ground_state": ["r²SCAN single point, 8 runs (8 atoms): from 9 s (432 k-points, light settings) to 80 s (432 k-points, spin-polarised, light settings) on 4 vCPUs (Intel Xeon), summing to 4.2 min.", "r²SCAN single point, 5 runs (spin-polarised, light settings): from 16 s to 33 s (both of those: 8 atoms, 432 k-points) on 16 vCPUs (Intel Xeon), summing to 1.9 min.", "r²SCAN relaxation (8 atoms, 250 k-points, spin-polarised, 4 steps): 12 s on 16 vCPUs (Intel Xeon).", "r²SCAN single point with band energies (8 atoms, 686 k-points, bands at 100 k-points, spin-polarised): 13 s on 16 vCPUs (Intel Xeon).", "r²SCAN single point with density of states (8 atoms, 128 k-points, 1,024-point k-mesh for the density of states, spin-polarised): 23 s on 4 vCPUs (Intel Xeon).", "r²SCAN+SOC single point with density of states (8 atoms, 128 k-points, 1,024-point k-mesh for the density of states): 54 s on 16 vCPUs (Intel Xeon).", "Together these used 69 vCPU-minutes."]}}